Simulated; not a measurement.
{"formula": "Mo2O3(PO4)2", "space_group": "P2_1/m", "property": "refractive index and optical absorption", "method": {"name": "r²SCAN by independent particles, moved to HSE06's gap, without excitons, local fields, phonons or spin–orbit coupling", "program": "dft", "known_error": "In our tests on 54 crystals with direct gaps over 1.2 eV, it missed the refractive index measured below the gap by 3% on average, while Abbe numbers were about a quarter too high, and absorption near the edge was often only half the measured."}, "notes": ["The onsets share the error of HSE06's gap. In our tests on 25 oxides of early transition metals to which it gave 2 to 4 eV, HSE06 missed the measured gap, mostly an edge of absorption, by 0.4 eV on average, and was usually too wide.", "Coordinates of k are in the reciprocal axes of the conventional cell.", "The remaining notes are on the crystal's structure and ground state.", "The gap in r²SCAN is typically 20 to 30% too narrow, by our tests."], "caution": "The crystal's structure or ground state is in some doubt; see the notes after the results.", "structure": {"cell": {"a": 7.54, "b": 6.349, "c": 9.037, "beta": 105.06}, "sites": [["Mo", "2e", 0.1035, 0.25, 0.2142], ["Mo", "2e", 0.3258, 0.25, 0.6496], ["P", "2e", 0.5657, 0.25, 0.3822], ["P", "2e", 0.9913, 0.25, 0.8317], ["O", "2e", 0.1005, 0.25, 0.7048], ["O", "2e", 0.1275, 0.25, 0.9863], ["O", "2e", 0.145, 0.25, 0.4135], ["O", "2e", 0.3996, 0.25, 0.2493], ["O", "2e", 0.4699, 0.25, 0.8225], ["O", "2e", 0.5187, 0.25, 0.5393], ["O", "2e", 0.8734, 0.25, 0.1553], ["O", "4f", 0.1347, 0.5578, 0.199], ["O", "4f", 0.3108, 0.5545, 0.6173]], "relaxed_in": "r²SCAN", "starting_structure": "a calculated one from the Alexandria database"}, "values": {"refractive_index_at_long_wavelengths": 1.95, "electronic_permittivity": 3.82, "refractive_index_at_589_nm": 2.03, "refractive_index_at_589_nm_by_polarisation": {"along b": 1.98, "at 14° from a": 2.04, "at 29° from c": 2.08}, "birefringence_at_long_wavelengths": 0.109, "birefringence_at_589_nm": 0.099, "abbe_number": 15, "onset_of_direct_absorption_at_1_per_μm_eV": 3.17, "onset_above_band_gap_eV": 0.04, "onset_of_direct_absorption_at_10_per_μm_eV": 3.81, "direct_absorption_at_589_nm_per_μm": 0, "efficiency_of_an_ideal_solar_cell_0.5_μm_thick_by_direct_absorption_percent": 2.4}, "ground_state": {"method": "r²SCAN", "program": "dft", "energy_above_hull_meV_per_atom": 7, "magnetic_order": "none"}, "notes_on_the_results": {"notes": ["Every transition is moved up by 1.06 eV, which makes the least direct gap 3.15 eV, as in HSE06. That is also its band gap, to within 0.02 eV.", "The transition across r²SCAN's least direct gap, at the zone-boundary point k = (0, 0, 0.5), is weak: its Kane energy 2|p|²/m is 0.10 eV, as a mean over polarisations. The first transition at that point whose mean Kane energy is 1 eV or more lies 1.79 eV higher.", "Some polarisation reaches 1 per μm at 3.15 eV, and at 3.60 eV all of them do, a spread of 0.45 eV. The first polarisation lies at 22° from c and the last at 28° from c, 51° apart. In between, the strongest absorption falls back to 1.1 per μm, at 3.50 eV.", "Up to 10 eV, the mean ε₂, smoothed by 0.1 eV, has peaks of 5.1 at 5.0 eV, 4.6 at 6.2 eV, 2.2 at 8.1 eV and 2.7 at 9.4 eV.", "Sunlight (AM1.5G) offers 1.2 mA/cm² above the band gap of 3.14 eV, of which a film 500 nm thick on a mirror, with no reflection at its front, absorbs 0.9. With only the radiative loss of a perfect absorber with that gap, a film's efficiency would be 2.4%.", "The remaining notes are on the crystal's structure and ground state.", "The crystal lies 7 meV per atom above another structure of this formula, one built by analogy with a form of W₂P₂O₁₁, in space group Pnma."]}, "run_times": {"this_property": ["HSE06 single point with band energies (30 atoms, 24 k-points, bands at 6 k-points): 33 s on 16 vCPUs (AMD EPYC).", "r²SCAN single point with independent-particle optics (30 atoms, 36 k-points, 18-point k-mesh for the optics, 214 bands, k·p interpolation between the k-points): 2.1 min on 4 vCPUs (AMD EPYC).", "r²SCAN single point with independent-particle optics (30 atoms, 36 k-points, 1 k-point for the optics, 63 empty bands): 38 s on 4 vCPUs (AMD EPYC).", "Together these used 20 vCPU-minutes."]}}